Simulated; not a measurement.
{"formula": "GaAlN2", "space_group": "P-4m2", "property": "doping limits", "method": {"name": "r²SCAN supercells of the charged native defects, at one k-point, corrected for their size, and set against HSE06's band edges", "program": "VASP 6.6.1, with our DFT code for the band edges and the permittivity, and pydefect 0.10.1 for the correction", "known_error": "Where two crystals' limits differed by 0.75 eV or more, the one with the lower value had reached the higher measured carrier density in 26 of 26 p-type pairs, mostly against three oxides, and 36 of 47 n-type ones, and in wide gaps the limits can be too hopeful by 0.7 eV or more."}, "notes": ["The limits are from vacancies of Ga, Al and N; interstitial Ga, Al and N; the antisites N on Ga, N on Al, Ga on N, Al on N and Ga on Al. Net charges are in brackets, with any spin. With its electrons paired, each is taken at its usual charges, or, if it has none, at growing charges of both signs, up to one that is too great for it, and beyond 4 only as far as its ions' full charges lead. Unpaired electrons are tried where one of those states has a level for them. A listed state needn't be the defect's stable one anywhere in the gap, and at a high charge may include carriers that the host traps beside it. The supercell has 72 atoms, and its images lie 9.9 Å apart. There, at one mean-value k-point, away from Γ, VASP relaxed 109 defect structures with PBEsol, and then, with r²SCAN, each defect's best at each charge that it held. A relaxation stops, often at its first step in the second functional, once it is predicted to gain under 4 meV more in the first or 8 meV in the second, and that gain is counted. One that runs out of steps may have up to 50 meV left. The size correction (after Kumagai and Oba) uses a static permittivity of 8.8 to 8.9 by axis.", "A limit is the Fermi level at which the first of these native defects costs nothing, and says nothing of whether a dopant dissolves or is shallow.", "The remaining notes are on the crystal's structure and ground state.", "The gap in r²SCAN is typically 20 to 30% too narrow, by our tests."], "caution": "Some of these results are doubtful; see the notes after them.", "values": {"host_band_gap_eV": 4.17, "p_type_limit_above_valence_band_eV": 0.15, "n_type_limit_below_conduction_band_eV": -0.82, "growth_for_these_limits": "the best for each doping"}, "structure": {"cell": {"a": 3.139, "c": 4.423}, "sites": [["Ga", "1a", 0, 0, 0], ["Al", "1c", 0.5, 0.5, 0.5], ["N", "2g", 0, 0.5, 0.2609]], "relaxed_in": "r²SCAN", "starting_structure": "a calculated one from the Open Quantum Materials Database"}, "ground_state": {"method": "r²SCAN", "program": "our DFT code", "energy_above_hull_meV_per_atom": 16, "magnetic_order": "none"}, "notes_on_the_results": {"notes": ["Aligned by the mean electrostatic potential, HSE06's valence-band top lies 0.62 eV below r²SCAN's, and its conduction-band bottom 0.18 eV above r²SCAN's, whose gap is 3.37 eV with the supercell's settings. The chemical potentials are bounded by the crystal's competing phases, calculated in our DFT code with r²SCAN at 0 K, and by N₂ at 1000 K and 1 bar, with free energies from CODATA and the NIST-JANAF tables. Any lower form of its own formula is ignored. These energies put the crystal 16 meV per atom above its competing phases of other formulas, which is within the functional's error, so it is taken as level with them, which narrows the chemical potentials' range or fixes them.", "p-type limit: 0.15 eV, counted from the valence-band top into the gap. With the Fermi level there, the N vacancy (3+) costs nothing. This is with chemical potentials, counted from the elements at 0 K, of −0.28 eV for Ga, −2.23 eV for Al and −1.03 eV for N, in equilibrium with N₂ gas at 1000 K and 1 bar, solid AlN from the Materials Project and solid GaN from the Materials Project.", "In that growth, with the Fermi level at the valence-band top, the formation energies, in the order in which the donors would pin it, are −0.44 eV for the N vacancy (3+), −0.39 eV for interstitial Al (3+), −0.01 eV for the N vacancy (2+, spin 1/2), 0.52 eV for interstitial Ga (3+), 0.74 eV for Ga on N (4+), 1.61 eV for Al on N (4+), 0.62 eV for the N vacancy (+), 4.19 eV for Al on N (6+), 3.85 eV for Al on N (5+, spin 1/2), 2.45 eV for Ga on N (3+, spin 1/2), 3.18 eV for interstitial N (3+), 3.26 eV for Al on N (3+, spin 1/2), 3.16 eV for interstitial N (2+, spin 1/2), 3.36 eV for interstitial Al (2+, spin 1/2), 3.37 eV for interstitial Ga (2+, spin 1/2), 3.85 eV for Ga on N (2+, spin 1), 5.25 eV for Al on N (2+), 5.93 eV for N on Al (2+), 6.09 eV for N on Ga (2+), 3.71 eV for interstitial N (+, spin 1), 5.39 eV for Ga on N (+, spin 3/2), 6.00 eV for interstitial Ga (+), 7.04 eV for N on Al (+, spin 1/2), 7.12 eV for N on Ga (+, spin 1/2) and 7.90 eV for Al on N (+, spin 1/2). Where a defect costs more at a greater charge, by these energies it never takes that charge with the Fermi level in the gap. Around the N vacancy (3+), its 2 nearest Al (at first 1.89 Å away) move about 0.45 Å outwards, and its 2 nearest Ga (at first 1.95 Å away) move about 0.4 Å outwards.", "n-type limit: −0.82 eV, counted from the conduction-band bottom into the gap, and so inside the band. Only with the Fermi level there would the Ga vacancy (3−) cost nothing. This is with chemical potentials, counted from the elements at 0 K, of 0.00 eV for Ga, −1.96 eV for Al and −1.31 eV for N, in equilibrium with elemental Ga, solid AlN from the Materials Project and solid GaN from the Materials Project.", "In that growth, with the Fermi level at the conduction-band bottom, the formation energies, in the order in which the acceptors would pin it, are 2.47 eV for the Ga vacancy (3−), 2.54 eV for the Al vacancy (3−), 5.24 eV for the N vacancy (3−), 3.63 eV for the Ga vacancy (2−, spin 1/2), 3.72 eV for the Al vacancy (2−, spin 1/2), 4.15 eV for the N vacancy (2−, spin 1/2), 6.27 eV for interstitial N (3−), 8.97 eV for N on Ga (4−), 13.51 eV for N on Ga (6−), 9.45 eV for N on Al (4−), 7.80 eV for N on Ga (3−, spin 1/2), 8.15 eV for N on Al (3−, spin 1/2), 6.21 eV for interstitial N (2−, spin 1/2), 6.44 eV for Ga on N (2−), 13.78 eV for Al on N (4−), 3.75 eV for the N vacancy (−), 7.82 eV for N on Ga (2−), 8.02 eV for N on Al (2−), 12.14 eV for Al on N (3−, spin 1/2), 5.03 eV for interstitial N (−), 10.17 eV for Al on N (2−), 6.53 eV for Ga on N (−, spin 1/2), 8.04 eV for N on Ga (−, spin 1/2), 8.20 eV for N on Al (−, spin 1/2) and 10.07 eV for Al on N (−, spin 1/2). Where a defect costs more at a greater charge, by these energies it never takes that charge with the Fermi level in the gap. Around the Ga vacancy (3−), its 4 nearest N (at first 1.95 Å away) move about 0.15 Å outwards.", "HSE06 often falls short in a gap this wide. DD-RSH-CAM, a hybrid whose exact exchange follows the crystal's screening in r²SCAN, puts the band edges 4.8 eV apart, by our DFT code and without spin–orbit coupling. With its edges in place of HSE06's, the same defects would give a p-type limit of 0.64 eV and an n-type limit of −0.68 eV. In our tests on four oxides and nitrides, published n-type limits lay within about 0.2 eV of DD-RSH-CAM's, and three p-type ones between the two hybrids'.", "N on Ga (4+), N on Ga (3+), N on Al (4+), N on Al (3+), Ga on N (6+) and Ga on N (5+) are left out, since each doesn't hold that charge here, and takes electrons from the valence band or from distant atoms. N on Ga (5−), N on Al (6−), N on Al (5−), Ga on N (4−), Ga on N (3−), Ga on Al (2−) and Ga on Al (−) are left out, since each doesn't hold that charge here, and gives electrons to the conduction band or to distant atoms. Whether a defect holds a charge was tested only in PBEsol or r²SCAN, so a state that is left out might be held with the Fermi level between r²SCAN's band edge and HSE06's. Both limits lie beyond r²SCAN's own band edges, so such a state could pin the Fermi level sooner. A hole or an electron in a wide orbital that is made of a band's own states is taken to move with that band's edge from r²SCAN to HSE06. The formation energies above include that change, which is 0.18 eV for interstitial Al (2+, spin 1/2). Far inside a band, a charge state that wasn't calculated can form first. So may one that the defect doesn't hold at the band's edge. Such a limit can therefore be too hopeful, by up to about 1 eV.", "The remaining notes are on the crystal's structure and ground state.", "Another structure of this formula, one from the Materials Project in space group P3m1, lies 8 meV per atom below the crystal."]}, "run_times": {"this_property": ["Our DFT code, r²SCAN single point (4 atoms, 192 k-points): 4 s on 4 vCPUs (Intel Xeon).", "Our DFT code, HSE06 single point with band energies (4 atoms, 108 k-points, bands at 1 k-point): 6 s on 16 vCPUs (Intel Xeon).", "Our DFT code, r²SCAN single point with band energies (4 atoms, 567 k-points, bands at 4 k-points): 5 s on 4 vCPUs (Intel Xeon).", "Our DFT code, r²SCAN DFPT Γ-point phonons, permittivity and Born charges with their ground state (4 atoms, 192 k-points, further k-points of its own for the field's response): 11 s on 4 vCPUs (AMD EPYC).", "pydefect, finite-size charge corrections, 163 runs: 2 to 3 s each on 4 vCPUs, summing to 5.7 min.", "Our DFT code, r²SCAN DFPT permittivity and Born charges with their ground state (4 atoms, 192 k-points, further k-points of its own for the field's response): 10 s on 4 vCPUs (AMD EPYC).", "Our DFT code, RPA@r²SCAN dielectric matrix at one q-point with its ground state (4 atoms, 8 k-points, 391 empty bands, 150 eV screening cutoff): 2 s on 4 vCPUs (AMD EPYC).", "Our DFT code, DD-RSH-CAM single point (4 atoms, 108 k-points): 18 s on 16 vCPUs (Intel Xeon).", "Our DFT code, DD-RSH-CAM's screened stand-in single point with band energies (4 atoms, 108 k-points, bands at 1 k-point): 8 s on 16 vCPUs (AMD EPYC).", "Its runs, timed or not, include those on the perfect crystal, and any on an element, but not those behind its hull of competing phases."]}}